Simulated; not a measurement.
{"formula": "TlBa2BiS5", "space_group": "Cmc2_1", "property": "band gap", "method": {"name": "HSE06, without phonons or spin–orbit coupling, but for the values that name the coupling", "program": "dft", "known_error": "In our tests on 150 semiconductors to which it gave 1 to 4 eV, HSE06 missed the measured gap by 0.3 eV on average, and was up to about 1 eV too narrow in ionic ones."}, "notes": ["HSE06's band edges were sought on its k-mesh, at points where the ground state's bands lie at or near their edges, and where its own levels pointed to a narrower gap. So a place that symmetry doesn't fix is usually taken from those bands, and is only rough.", "The change that spin–orbit coupling makes to the gap is from HSE06 made self-consistent with it.", "Coordinates of k are in the reciprocal axes of the conventional cell."], "structure": {"cell": {"a": 4.199, "b": 18.336, "c": 12.783}, "sites": [["Tl", "4a", 0, 0.0519, 0], ["Ba", "4a", 0, 0.3679, 0.1375], ["Ba", "4a", 0, 0.3857, 0.7599], ["Bi", "4a", 0, 0.283, 0.428], ["S", "4a", 0, 0.0056, 0.6756], ["S", "4a", 0, 0.1422, 0.4463], ["S", "4a", 0, 0.1871, 0.0819], ["S", "4a", 0, 0.2147, 0.7848], ["S", "4a", 0, 0.4549, 0.3861]], "relaxed_in": "r²SCAN+rVV10", "starting_structure": "a calculated one from the Alexandria database"}, "values": {"band_gap_eV": 1.23, "gap_type": "indirect", "valence_top_at": "near k = (0.29, 1, 0)", "conduction_bottom_at": "Γ", "least_direct_gap_eV": 1.68, "least_direct_gap_at": "Γ", "band_gap_with_spin_orbit_eV": 1.21, "least_direct_gap_with_spin_orbit_eV": 1.65}, "ground_state": {"method": "r²SCAN+rVV10", "program": "dft", "energy_above_hull_meV_per_atom": 0, "band_gap_eV": 0.77, "band_gap_with_spin_orbit_eV": 0.76, "magnetic_order": "none"}, "notes_on_the_results": {"notes": ["The coupling changes the ground state's gap by at most a third, and on average narrows its direct gaps by under a third of the least one, so the bands are taken not to be inverted by it."]}, "run_times": {"this_property": ["HSE06 single point with band energies (18 atoms, 60 k-points, bands at 4 k-points): 86 s on 32 vCPUs (Intel Xeon).", "HSE06 single point with band energies, 2 runs (18 atoms, bands at 5 k-points): 23 s (20 k-points) and 26 s (10 k-points) on 16 vCPUs.", "HSE06+SOC single point with band energies (18 atoms, 20 k-points, bands at 1 k-point): 2.9 min on 32 vCPUs (Intel Xeon).", "Together these used 2.5 vCPU-hours."]}}